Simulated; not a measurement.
{"formula": "MgZrZn10", "space_group": "Pmmm", "property": "relaxed structure and formation energy", "method": {"name": "r²SCAN", "program": "dft", "known_error": "On alloys and other crystals with few anions or none in our tests, it missed measured formation enthalpies by 0.05 eV per atom and volumes by 1.5% on average. Its competing phases and elements may have used any of our builds. Put on one zero, their energies agreed within 0.13 meV per atom in nine of ten, but about one magnetic run in fifty ended in another state."}, "notes": ["A learned potential took the relaxation's first steps, and DFT finished it. No distortion of lower symmetry was looked for, except any that an order of spins or orbitals brings, so the crystal may be unstable against one.", "The hull is built from a list of measured and predicted phases of these elements, in the same method. Most of those were relaxed by a learned potential and then loosely by DFT, which in a few left the potential's cell as it was.", "In our tests the cohesive energies of 22 transition metals missed by 0.4 eV per atom on average, and a compound carries its elements' errors in proportion.", "The states at the Fermi level are averaged over about 0.1 eV.", "A label such as Zn1 counts that element's sites, in the structure's order.", "The formation energy is relative to hcp Mg, ω-Zr (lower in r²SCAN than its usual form) and hcp Zn.", "Our list of phases has no other structure of this formula, so none was compared."], "values": {"formation_energy_eV_per_atom": -0.136, "energy_above_hull_meV_per_atom": 55, "cohesive_energy_eV_per_atom": 1.98, "band_gap_eV": 0.0, "states_at_fermi_level_per_eV_per_atom": 0.26, "unenhanced_sommerfeld_coefficient_mJ_per_K2_per_mol_of_atoms": 0.6, "density_g_per_cm3": 6.82, "volume_Å3_per_atom": 15.6, "magnetic_order": "none", "dimensions_of_bonding": 3, "is_polar": false, "nearest_neighbours_Å": {"Zn–Zn": 2.45, "Mg–Zn": 2.92, "Zr–Zn": 2.96}, "neighbours": {"Mg": "18 Zn (6 at 2.92, 4 at 3.28 and 8 at 3.38 Å)", "Zr": "18 Zn at 2.96 to 3.28 Å", "Zn1": "8 Zn (4 at 2.50 and 4 at 2.58 Å) and 4 Zr at 3.28 Å [icosahedron]", "Zn2": "8 Zn (4 at 2.53 and 4 at 2.62 Å) and 4 Mg at 3.28 Å [distorted icosahedron]", "Zn3": "9 Zn (6 at 2.53 to 2.58 and 3 at 2.93 to 3.06 Å), 1 Mg at 2.92 Å and 2 Zr at 2.96 Å", "Zn4": "9 Zn (6 at 2.53 to 2.56 and 3 at 2.89 to 2.93 Å), 2 Mg at 2.92 Å and 1 Zr at 3.00 Å", "Zn5": "8 Zn at 2.45 to 2.62 Å, 2 Zr at 3.21 Å and 2 Mg at 3.38 Å [distorted icosahedron]"}, "lowest_mixture_of_other_formulas": [{"formula": "Zr5Zn39", "space_group": "C2/m", "share_of_atoms": 0.698, "formation_energy_eV_per_atom": -0.203, "structure_is_from": "the Materials Project"}, {"formula": "MgZn2", "space_group": "P6_3/mmc", "share_of_atoms": 0.25, "formation_energy_eV_per_atom": -0.165, "structure_is_from": "the Materials Project"}, {"formula": "ZrZn12", "space_group": "I4/mmm", "share_of_atoms": 0.052, "formation_energy_eV_per_atom": -0.151, "structure_is_from": "Alexandria"}], "energy_above_that_mixture_meV_per_atom": 55}, "structure": {"cell": {"a": 4.148, "b": 5.075, "c": 8.892}, "sites": [["Mg", "1a", 0, 0, 0], ["Zr", "1g", 0, 0.5, 0.5], ["Zn", "1d", 0.5, 0, 0.5], ["Zn", "1f", 0.5, 0.5, 0], ["Zn", "2q", 0, 0, 0.3281], ["Zn", "2r", 0, 0.5, 0.1623], ["Zn", "4v", 0.5, 0.2585, 0.2607]], "relaxed_in": "r²SCAN", "before_relaxation": {"source": "a calculated one from the Alexandria database", "space_group": "Pmmm", "cell": {"a": 4.222, "b": 5.137, "c": 8.984}, "sites": [["Mg", "1a", 0, 0, 0], ["Zr", "1g", 0, 0.5, 0.5], ["Zn", "1d", 0.5, 0, 0.5], ["Zn", "1f", 0.5, 0.5, 0], ["Zn", "2q", 0, 0, 0.328], ["Zn", "2r", 0, 0.5, 0.1624], ["Zn", "4v", 0.5, 0.2579, 0.2612]]}}, "notes_on_the_results": {"notes": ["No lower state came from starting with parallel or opposed spins."]}, "run_times": {"relaxation_and_ground_state": ["The learned potential PET-MAD, first guess at the structure, which DFT may not use (12 atoms): 9 s on 4 vCPUs (Intel Xeon).", "r²SCAN single point, 9 runs (12 atoms): from 10 s (180 k-points, light settings) to 23 s (180 k-points, spin-polarised, light settings) on 4 vCPUs (AMD EPYC), summing to 2.4 min.", "r²SCAN single point, 5 runs (24 atoms, spin-polarised, light settings): from 10 s (108 k-points) to 13 s (96 k-points) on 16 vCPUs (AMD EPYC), summing to 56 s.", "r²SCAN relaxation, 2 runs (12 atoms): 10 s (210 k-points, 5 steps) and 15 s (448 k-points, 4 steps) on 16 vCPUs (AMD EPYC).", "r²SCAN single point with band energies (12 atoms, 252 k-points, bands at 226 k-points): 12 s on 16 vCPUs (AMD EPYC).", "Together these used 35 vCPU-minutes."]}}